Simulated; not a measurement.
{"formula": "RbHgBrCl2", "space_group": "Cmcm", "property": "effective masses", "method": {"name": "r²SCAN+rVV10 without spin–orbit coupling or phonons, as the bare bands' conductivity masses, averaged over each edge's carriers at 300 K", "program": "The DFT code and BoltzTraP2 26.3.1", "known_error": "In our tests against HSE06 with spin–orbit coupling, r²SCAN's mean masses were 8% off for the electrons of 12 semiconductors and 13% off for the holes of nine, which were mostly too light."}, "notes": ["A carrier's mass is the harmonic mean over directions.", "The distance to the next band is the least at one k-point, among the states within 0.1 eV of the edge.", "Spin–orbit coupling on its heavy atoms can change the masses markedly.", "Coordinates of k are in the reciprocal axes of the conventional cell.", "The remaining notes are on the crystal's structure and ground state.", "The gap of a halide in r²SCAN+rVV10 is typically 25 to 35% too narrow, by our tests."], "structure": {"cell": {"a": 4.386, "b": 16.229, "c": 8.757}, "sites": [["Rb", "4c", 0, 0.2923, 0.25], ["Hg", "4a", 0, 0, 0], ["Br", "4c", 0, 0.5044, 0.25], ["Cl", "8f", 0, 0.1482, 0.5027]], "relaxed_in": "r²SCAN+rVV10", "starting_structure": "a calculated one from the Alexandria database"}, "values": {"electron_mass_mₑ": 0.49, "electron_masses_by_direction_mₑ": {"along b": 0.41, "along a": 0.51, "along c": 0.59}, "electron_density_of_states_mass_mₑ": 0.49, "effective_density_of_conduction_states_at_300_K_per_cm3": 8.5e+18, "conduction_bottom_at": "Γ", "distance_to_the_next_conduction_band_eV": 1.49, "hole_mass_mₑ": 1.3, "hole_masses_by_direction_mₑ": {"along a": 0.96, "along c": 1.4, "along b": 1.9}, "hole_density_of_states_mass_mₑ": 1.8, "effective_density_of_valence_states_at_300_K_per_cm3": 5.9e+19, "valence_top_at": "zone-boundary point k = (0, 1, 0)", "distance_to_the_next_valence_band_eV": 0.0}, "ground_state": {"method": "r²SCAN+rVV10", "program": "dft", "energy_above_hull_meV_per_atom": 33, "magnetic_order": "none"}, "run_times": {"this_property": ["r²SCAN+rVV10 single point with band energies, 6 runs (10 atoms, 40 k-points): from 4 s (bands at 45 k-points) to 19 s (bands at 256 k-points) on 16 vCPUs, summing to 77 s.", "BoltzTraP2, band interpolation and Boltzmann transport (10 atoms, 3 bands, 743 irreducible k-points): 17 s on 4 vCPUs (AMD EPYC).", "Together these used 22 vCPU-minutes."]}}